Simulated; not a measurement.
{"formula": "Ba2Ti3Ir4O18", "space_group": "P2_1/c", "property": "magnetic ground state among collinear orders", "method": {"name": "r²SCAN", "program": "The DFT code, and the DFT code for spin–orbit coupling, in r²SCAN's locally collinear form", "known_error": "On insulators without a U in our tests, it told rightly whether a magnet has a net moment or is an antiferromagnet in 124 of 135, missed measured ordered moments by 0.4 μB on average, and gave an order to 9 of 22 that really have none. Its competing phases and elements may have used any of our builds. Put on one zero, their energies agreed within 0.13 meV per atom in nine of ten, but about one magnetic run in fifty ended in another state."}, "notes": ["The moments are spins alone, and a site's is that within a sphere whose radius is about 0.4 of its atom's shortest bond. That holds only a third to three quarters of a 4d or 5d ion's spin.", "A label such as Ir1 counts that element's sites, in the structure's order.", "The values with spin–orbit coupling rest on a further run, with no atom moved and the spins started along c. All the others leave it out.", "The magnetic orders were compared without spin–orbit coupling, which is strong on Ir, and can change which is lowest."], "caution": "Some of these results are doubtful; see the notes after them.", "values": {"magnetic_order": "antiferromagnetic", "kind_of_order_is_decided_in_this_method": true, "net_moment_μB_per_formula_unit": 0.0, "site_moments_μB": {"Ir1": [0.39, -0.39], "Ir2": [0.43, -0.43], "O1": [0.07, -0.07], "O2": [0.09, -0.09], "O5": [0.06, -0.06], "O6": [0.11, -0.11], "O7": [0.03, -0.03]}, "with_spin_orbit": {"sizes_of_spin_moments_μB": {"Ir": {"from": 0.37, "to": 0.42}}}, "without_it_on_the_same_k_points": {"sizes_of_spin_moments_μB": {"Ir": {"from": 0.4, "to": 0.45}}}, "list_of_orders": [{"order": "the ground state's order (spins opposed in all of the Ir1–Ir2 pairs at 3.50 Å, all of the Ir1–Ir1 pairs at 3.54 Å, all of the Ir2–Ir2 pairs at 4.95 Å, all of the Ir1–Ir1 pairs at 5.56 Å and all of the Ir1–Ir2 pairs at 5.74 Å)", "energy_meV_per_magnetic_atom": -14.3}, {"order": "spins opposed in all of the Ir1–Ir2 pairs at 3.50 Å, all of the Ir1–Ir1 pairs at 3.54 Å, none of the Ir2–Ir2 pairs at 4.95 Å, none of the Ir1–Ir1 pairs at 5.56 Å and all of the Ir1–Ir2 pairs at 5.74 Å", "energy_meV_per_magnetic_atom": -13.7}, {"order": "spins opposed in all of the Ir1–Ir2 pairs at 3.50 Å, all of the Ir1–Ir1 pairs at 3.54 Å, all of the Ir2–Ir2 pairs at 4.95 Å, none of the Ir1–Ir1 pairs at 5.56 Å and none of the Ir1–Ir2 pairs at 5.74 Å", "energy_meV_per_magnetic_atom": -13.6}, {"order": "spins opposed in all of the Ir1–Ir2 pairs at 3.50 Å, none of the Ir1–Ir1 pairs at 3.54 Å, none of the Ir2–Ir2 pairs at 4.95 Å, none of the Ir1–Ir1 pairs at 5.56 Å and all of the Ir1–Ir2 pairs at 5.74 Å (0.3 μB on Ir)", "energy_meV_per_magnetic_atom": 0}]}, "structure": {"cell": {"a": 9.812, "b": 10.056, "c": 7.076, "beta": 110.68}, "sites": [["Ba", "4e", 0.196, 0.09, 0.6325], ["Ti", "2a", 0, 0, 0], ["Ti", "4e", 0.3862, 0.0115, 0.2662], ["Ir", "4e", 0.1146, 0.7491, 0.7308], ["Ir", "4e", 0.492, 0.7456, 0.4964], ["O", "4e", 0.0221, 0.5881, 0.2667], ["O", "4e", 0.0671, 0.165, 0.9136], ["O", "4e", 0.1054, 0.6652, 0.9771], ["O", "4e", 0.1944, 0.5682, 0.6687], ["O", "4e", 0.3029, 0.6915, 0.3602], ["O", "4e", 0.3236, 0.1736, 0.3604], ["O", "4e", 0.4025, 0.0879, 0.0441], ["O", "4e", 0.4177, 0.5782, 0.0506], ["O", "4e", 0.495, 0.6583, 0.7505]], "relaxed_in": "r²SCAN", "starting_structure": "a guess, made by putting other elements into another crystal's structure, and relaxing or resizing it with learned potentials"}, "ground_state": {"method": "r²SCAN", "program": "The DFT code, and the DFT code for spin–orbit coupling, in r²SCAN's locally collinear form", "energy_above_hull_meV_per_atom": 3}, "notes_on_the_results": {"notes": ["By their coarse meshes of k-points, the list's energies can be several meV off.", "Spins are opposed in all of the Ir1–Ir2 pairs at 3.51 Å and in all of the Ir1–Ir1 pairs at 3.54 Å. The pairs that O bridges at over 140° are Ir–O–Ir at 3.51 Å (144°), all opposed.", "This is the lowest state found from 54 collinear starts. The list's distances and energies, per Ir, are from rougher runs with fewer k-points, on the structure relaxed from parallel spins. With the two compared states relaxed and with the full k-points, this state lies 17.1 meV per Ir below the state that parallel spins led to. Some spins of a parallel start turned over by themselves, so there is no relaxed parallel state to compare with. The list leaves out further states, from −12.7 up.", "Without a U, the gap in r²SCAN of a compound with moments on an open d shell can be several times too narrow.", "By the formula's charges, its Ir has four 5d electrons, and in an octahedron spin–orbit coupling usually leaves such an ion with no moment (J = 0). So the real crystal may well have no moments on Ir, and no order of them. In our tests K₂OsBr₆ and Ba₂YIrO₆ kept their moments even with the coupling, though both are really non-magnetic (Warzanowski et al., doi:10.1103/PhysRevB.108.125120, 2023; and Hammerath et al., arXiv:1707.06027, 2017).", "The two runs' gaps are 0.34 eV with the coupling and 0.42 eV without it. The gap with the coupling is given as it stands, so its difference from the ground state's own gap includes the change of PAW data. The spins' common axis was held where it started, and another may be lower in energy.", "With spin–orbit coupling, Ir's spin density can point many ways within each atom, and r²SCAN has no unique form for that. The run with it takes the locally collinear form, which follows the spin's direction at each point. The gap and Ir's spin can depend strongly on that choice, and on the code. The projected form, which is the DFT code's default and takes only the spin along one axis, tends to give narrower gaps, and the multicollinear form wider ones. None is known to be the most accurate.", "The integral of the spin density's size, whatever its direction, is 3.75 μB per formula unit with the coupling and 3.88 without it."]}}